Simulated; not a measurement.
{"formula": "Hg2ZnSe3", "space_group": "Cc", "property": "point defect", "of": {"defect": "Hg vacancy", "site": ["Hg", "4a", 0, 0.0847, 0]}, "method": {"name": "HSE06 supercell at one k-point, with the atoms held where r²SCAN+rVV10 left them after a search in PBEsol, and corrected for its size", "program": "VASP 6.6.1, with our DFT code for the band gap and the permittivities, and pydefect 0.10.1 for the correction", "known_error": "This sort of defect wasn't checked systematically, but donors' levels deeper than 0.1 eV were 0.3 eV from measured ones on average, and anion vacancies' 0.5 eV; those tests had no host whose gap r²SCAN closes."}, "caution": "Some of these results are doubtful; see the notes after them.", "structure": {"cell": {"a": 7.29, "b": 12.711, "c": 7.276, "beta": 109.05}, "sites": [["Hg", "4a", 0, 0.0847, 0], ["Hg", "4a", 0.0058, 0.2569, 0.5009], ["Zn", "4a", 0.0007, 0.4203, -0.0008], ["Se", "4a", 0.1147, 0.4287, 0.3566], ["Se", "4a", 0.1213, 0.2623, 0.8863], ["Se", "4a", 0.1468, 0.0852, 0.3861]], "relaxed_in": "r²SCAN+rVV10", "starting_structure": "a calculated one from the Alexandria database"}, "values": {"host_band_gap_eV": 0.57, "stable_charges": [2, 0, -2], "further_charges_may_be_stable": true, "transition_levels": [{"charges": "+2/0", "above_valence_band_eV": 0.2, "below_conduction_band_eV": 0.37}, {"charges": "0/-2", "above_valence_band_eV": 0.41, "below_conduction_band_eV": 0.16}]}, "ground_state": {"method": "r²SCAN+rVV10", "program": "our DFT code", "energy_above_hull_meV_per_atom": 23, "magnetic_order": "none"}, "notes_on_the_results": {"notes": ["Charges from +2 to −2 were calculated, in a supercell of 48 atoms whose images lie 11.1 Å apart. There, at one mean-value k-point, away from Γ, VASP relaxed 33 defect structures with PBEsol, and then, with r²SCAN+rVV10, the best at each charge that the defect held. A relaxation stops, often at its first step in the second functional, once it is predicted to gain under 4 meV more in the first or 8 meV in the second, and that gain is counted. One that runs out of steps may have up to 50 meV left. The size correction (after Kumagai and Oba) uses a static permittivity taken as 16.5 to 17.7 by axis. In our DFT code's perturbation theory with r²SCAN a polar vibration is too near zero in frequency to fix the permittivity, and that vibration is taken as real and very soft. That functional gives this crystal a direct gap of only 0.08 eV, so the permittivity is a rough one, from a coarse k-mesh that avoids the points of high symmetry. Of two sites it is on the one that is lowest at a charge of −2, by 0.02 eV in PBEsol. Its other charges were started only there, and on another site its levels may differ.", "VASP then ran HSE06 on three of the defect's structures and on the perfect cell, with the atoms held. Those are the states that were stable in r²SCAN or might become so, and the hybrid hasn't tested any other charge. The valence-band top is the perfect cell's highest level, moved by r²SCAN's step from its k-point to the true top, and the gap of 0.6 eV is HSE06's by our DFT code. Spin–orbit coupling is left out, and may narrow that gap by up to a few tenths of an eV.", "As the Fermi level rises through the gap, the defect's charge goes from +2 to 0, then −2. (+2/0) lies 0.20 eV above the valence-band top and 0.37 eV below the conduction-band bottom. It takes more than one electron at once, and there the charge +1 lies at most 0.20 eV higher (which is what a free hole adds to the charge of 0), so the size of any negative U isn't known. (0/−2) lies 0.41 eV above the valence-band top and 0.16 eV below the conduction-band bottom. It takes more than one electron at once, and there the charge −1 lies at most 0.16 eV higher (which is what a free electron adds to the charge of 0), so the size of any negative U isn't known.", "Counting from the valence-band top, the study from r²SCAN+rVV10's energies, in the same gap, has (+2/0) at 0.02 eV; (0/−2) at 0.27 eV.", "At a charge of −2, its 4 nearest Se (at first 2.66 Å away) move about 0.3 Å inwards. At a charge of 0, its 4 nearest Se (at first 2.66 Å away) move by 0.2 to 0.7 Å inwards, and two Se have formed a bond of 2.42 Å. At a charge of +2, one Se atom nearby moves 3.2 Å, into the empty site, and then has 3 Se at 2.45 to 2.76 Å.", "At a charge of 0 or above, the vacancy's holes can bond the anions around it in many ways. So further starting structures brought those anions together, or moved one towards the empty site. The most promising new structures, if any, were also relaxed in r²SCAN+rVV10, and count where it finds them clearly lower. A still lower one isn't ruled out. That near the valence-band top, and at so high a charge, (+2/0) may not lie in the gap at all, given the error of the correction for the cell's size. That near the conduction-band bottom, and at so high a charge, (0/−2) may not lie in the gap at all, given the error of the correction for the cell's size.", "At a charge of +2 it has in effect become Se on Hg's site beside a vacancy of Se. No barrier to that change was calculated, so a plain vacancy may persist, with other levels. Only the nearest neighbours are listed, so longer bonds may be left out.", "In r²SCAN+rVV10 the crystal's bands meet or nearly do, so its step to the valence-band top is rough.", "The remaining notes are on the crystal's structure and ground state.", "The ground state's bands, in r²SCAN+rVV10, touch or overlap only slightly, and that functional can close a real gap."]}, "run_times": {"this_property": ["Our DFT code, r²SCAN single point (12 atoms, 36 k-points): 20 s on 4 vCPUs (AMD EPYC).", "Our DFT code, r²SCAN single point (12 atoms, 288 k-points): 24 s on 16 vCPUs (AMD EPYC).", "Our DFT code, r²SCAN single point with band energies, 2 runs (12 atoms, 160 k-points): 17 s (bands at 5 k-points) and 43 s (bands at 241 k-points) on 16 vCPUs (AMD EPYC).", "Our DFT code, r²SCAN single point with band energies (12 atoms, 4×4×4 k-mesh, bands at 4 k-points): 22 s on 4 vCPUs (AMD EPYC).", "Our DFT code, HSE06 single point (12 atoms, 60 k-points): 3.6 min on 16 vCPUs (AMD EPYC).", "Our DFT code, HSE06 single point with band energies (12 atoms, 60 k-points, bands at 5 k-points): 4.9 min on 16 vCPUs (AMD EPYC).", "Our DFT code, r²SCAN DFPT permittivity and Born charges with their ground state (12 atoms, 3×3×3 k-mesh): 3.0 min on 16 vCPUs (AMD EPYC).", "Our DFT code, r²SCAN DFPT Γ-point phonons with their ground state (12 atoms, 3×3×3 k-mesh): 22 min on 16 vCPUs (AMD EPYC).", "pydefect, finite-size charge corrections, 25 runs: 2 to 4 s each on 4 vCPUs (AMD EPYC), summing to 69 s.", "Its runs, timed or not, include those on the perfect crystal, and the semilocal search for the defect's structures."]}}